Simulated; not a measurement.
{"formula": "C8H7N3O3S", "space_group": "P-1", "property": "refractive index and optical absorption", "method": {"name": "r²SCAN+rVV10 by independent particles, moved to HSE06's gap, without excitons, local fields, phonons or spin–orbit coupling", "program": "dft", "known_error": "In our tests on three crystals of molecules or rare-gas atoms the refractive index was 6 to 9% too high, partly because their relaxed cells are denser than the measured ones."}, "notes": ["Local fields, which are strong in a molecule or a molecular ion, would lower the index most along its bonds, and can halve the birefringence, though they hardly changed a carbonate's.", "The onsets rest on HSE06's gap, which is too narrow in such crystals, and leave out excitons, which lower a real edge and so take back much of that error, or reverse it. In our two tests, that gap lay 0.3 and 0.4 eV above the measured edge of absorption.", "Coordinates of k are in the reciprocal axes of the conventional cell.", "The remaining notes are on the crystal's structure and ground state.", "In a crystal of molecules, the gap in r²SCAN+rVV10 was typically 35 to 45% narrower than by G₀W₀ in our tests."], "values": {"refractive_index_at_long_wavelengths": 1.86, "electronic_permittivity": 3.45, "refractive_index_at_589_nm": 1.94, "refractive_index_at_589_nm_by_polarisation": {"at 35° from a": 1.55, "at 28° from b": 2.03, "at 55° from a": 2.17}, "birefringence_at_long_wavelengths": 0.519, "birefringence_at_589_nm": 0.622, "abbe_number": 12, "onset_of_direct_absorption_at_1_per_μm_eV": 3.43, "onset_above_band_gap_eV": 0.43, "onset_of_direct_absorption_at_10_per_μm_eV": 3.44, "direct_absorption_at_589_nm_per_μm": 0, "efficiency_of_an_ideal_solar_cell_0.5_μm_thick_by_direct_absorption_percent": 1.3}, "structure": {"cell": {"a": 3.811, "b": 9.999, "c": 11.886, "alpha": 104.99, "beta": 96, "gamma": 94.61}, "sites": [["C", "2i", -0.0053, 0.2421, 0.3621], ["C", "2i", -0.0037, 0.1242, 0.4162], ["C", "2i", 0.1108, 0.6323, 0.2255], ["C", "2i", 0.1258, 0.4583, 0.8576], ["C", "2i", 0.119, 0.4409, 0.339], ["C", "2i", 0.2756, 0.9226, 0.0943], ["C", "2i", 0.2559, 0.7706, 0.2143], ["C", "2i", 0.2696, 0.5946, 0.8517], ["H", "2i", 0.111, 0.0372, 0.3621], ["H", "2i", 0.1884, 0.9107, 0.002], ["H", "2i", 0.1509, 0.1572, 0.503], ["H", "2i", 0.2258, 0.4271, 0.935], ["H", "2i", 0.184, 1.0141, 0.1506], ["H", "2i", 0.273, 0.9149, 0.5763], ["H", "2i", 0.5629, 0.9291, 0.1111], ["O", "2i", 0.1192, 0.7973, 0.1171], ["O", "2i", 0.4826, 0.8459, 0.2882], ["O", "2i", 0.5067, 0.6692, 0.9219], ["N", "2i", 0.115, 0.6369, 0.7552], ["N", "2i", 0.1955, 0.7654, 0.7399], ["N", "2i", 0.1912, 0.3675, 0.4139], ["S", "2i", 0.2966, 0.6096, 0.357]], "relaxed_in": "r²SCAN+rVV10", "starting_structure": "a measured one from the Crystallography Open Database"}, "ground_state": {"method": "r²SCAN+rVV10", "program": "dft", "energy_above_hull_meV_per_atom": 276, "magnetic_order": "none"}, "notes_on_the_results": {"notes": ["Every transition is moved up by 0.73 eV, which makes the least direct gap 3.43 eV, as in HSE06. The band gap in HSE06 is 3.01 eV, and without phonons nothing is absorbed between the two.", "The transition across r²SCAN+rVV10's least direct gap, at a point near k = (0.17, 0.04, −0.56), is weak: its Kane energy 2|p|²/m is 0.60 eV, as a mean over polarisations. The first transition at that point whose mean Kane energy is 1 eV or more lies 1.69 eV higher. But absorption is strong just above that gap, so the transition across the least direct gap doesn't describe the edge.", "The polarisations' onsets lie close together: their spread, from where one reaches 1 per μm to where all do, is 0.04 eV.", "Up to 10 eV, the mean ε₂, smoothed by 0.1 eV, has 5 peaks, of which the lowest in energy and the most prominent are 3.3 at 3.6 eV, 5.5 at 5.2 eV, 2.4 at 6.9 eV and 2.5 at 8.5 eV.", "Sunlight (AM1.5G) offers 1.8 mA/cm² above the band gap of 3.01 eV, of which a film 500 nm thick on a mirror, with no reflection at its front, absorbs 0.5 by direct transitions. With only the radiative loss of a perfect absorber with that gap, a film's efficiency would be 1.3%. With so indirect a gap a real film also absorbs with a phonon's help, as silicon does, and could be far more efficient.", "The remaining notes are on the crystal's structure and ground state.", "Its volume ends 8% smaller than in the measured structure from which it began. The calculation leaves out thermal and zero-point expansion."]}, "run_times": {"this_property": ["HSE06 single point with band energies (44 atoms, 24 k-points, bands at 5 k-points): 19 s on 32 vCPUs (AMD EPYC).", "r²SCAN+rVV10 single point with independent-particle optics (44 atoms, 48 k-points, 184 bands, k·p interpolation between the k-points): 34 s on 16 vCPUs (Intel Xeon).", "r²SCAN+rVV10 single point with independent-particle optics (44 atoms, 48 k-points, 1 k-point for the optics, 62 empty bands): 22 s on 16 vCPUs (AMD EPYC).", "Together these used 25 vCPU-minutes."]}}